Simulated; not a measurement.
{"formula": "Na3Pb2NpS6", "space_group": "C2/m", "property": "altermagnetism and spin splitting", "method": {"name": "r²SCAN", "program": "dft", "known_error": "Its classing of a given order agreed with a second analysis for all 137 antiferromagnets in our tests, so it is as sure as the calculated order and structure."}, "notes": ["These values belong to the calculated collinear order, which may well not be the real one, and another order would have others.", "The values leave out spin–orbit coupling.", "The remaining notes are on the crystal's structure and ground state.", "A partly filled 5f shell has several states in r²SCAN, and a calculation can end in one that is up to 0.1 eV per atom above the lowest, with another gap and another ranking of the magnetic orders.", "The moments on neptunium are the spins alone, without the orbital moment, which opposes the spin and is usually as large or larger. The real moments on neptunium, and their order, may be quite different, or they may vanish.", "r²SCAN puts the filled 5f levels of neptunium too high and the empty ones too low, so the real gap may be much wider than r²SCAN's.", "With spin–orbit coupling a gap in r²SCAN is usually too narrow, so it needn't be nearer the real one than the gap without.", "r²SCAN can choose the wrong magnetic order, or give one to a crystal that really has none."], "structure": {"cell": {"a": 7.198, "b": 12.407, "c": 6.94, "beta": 110.13}, "sites": [["Na", "2a", 0, 0, 0], ["Na", "4g", 0, 0.3277, 0], ["Pb", "4h", 0, 0.1688, 0.5], ["Np", "2d", 0, 0.5, 0.5], ["S", "4i", 0.2783, 0, 0.7268], ["S", "8j", 0.2322, 0.3486, 0.7376]], "relaxed_in": "r²SCAN", "starting_structure": "a calculated one from the Alexandria database"}, "values": {"is_altermagnet": false, "largest_spin_moment_within_a_sphere_μB": 2.42}, "ground_state": {"method": "r²SCAN", "program": "dft", "energy_above_hull_meV_per_atom": 17, "magnetic_order": "antiferromagnetic"}, "notes_on_the_results": {"notes": ["In the calculated order, spins are opposed in all of the Np–Np pairs at 6.94 Å and in half at 7.17 Å. The real crystal's pattern can be another.", "It isn't an altermagnet, since a translation takes one spin's atoms to the other's, which makes the two spins' bands the same at every k-point. None of the orders that were searched is one."]}}